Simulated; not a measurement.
{"formula": "K3TaS4", "space_group": "Pnma", "property": "electric field gradients and quadrupole couplings", "method": {"name": "r²SCAN+rVV10", "program": "dft", "known_error": "In our tests on 74 crystals, 83 quadrupole couplings of various elements lay typically 10% from the measured ones, and within 25% four times in five, though small ones can be far off."}, "notes": ["The gradients are for atoms at rest. Vzz is the tensor's principal value of largest size. A coupling is the size of eQVzz/h, for the isotope's tabulated quadrupole moment Q (Stone, IAEA, INDC(NDS)-0833, 2021). A site's number counts its element's sites in the structure's order.", "Spin–orbit coupling is left out, which can move the gradients at and beside Ta. In our tests it moved some heavy elements' by next to nothing, and Bi's in Bi₂Se₃ by over half.", "The remaining notes are on the crystal's structure and ground state.", "The gap in r²SCAN+rVV10 is typically 20 to 30% too narrow, by our tests."], "caution": "Some of these results are doubtful; see the notes after them.", "values": {"sites": {"K1": {"Vzz_1e21_V_per_m2": 1.68, "asymmetry": 0.81, "Vzz_axis": "along b", "isotope": "39K", "quadrupole_coupling_size_MHz": 2.45, "highest_NQR_line_MHz": 1.35}, "K2": {"Vzz_1e21_V_per_m2": 1.51, "asymmetry": 0.77, "Vzz_axis": "at 65° to its shortest bond (to S)", "isotope": "39K", "quadrupole_coupling_size_MHz": 2.2, "highest_NQR_line_MHz": 1.2}, "Ta": {"Vzz_1e21_V_per_m2": -3.63, "asymmetry": 0.75, "isotope": "181Ta", "quadrupole_coupling_size_MHz": 278, "highest_NQR_line_MHz": 56.0}, "S1": {"Vzz_1e21_V_per_m2": -0.56, "asymmetry": 0.74, "isotope": "33S", "quadrupole_coupling_size_MHz": 0.945, "highest_NQR_line_MHz": 0.514}, "S2": {"Vzz_1e21_V_per_m2": -1.01, "asymmetry": 0.31, "isotope": "33S", "quadrupole_coupling_size_MHz": 1.69, "highest_NQR_line_MHz": 0.859}, "S3": {"Vzz_1e21_V_per_m2": -1.03, "asymmetry": 0.24, "isotope": "33S", "quadrupole_coupling_size_MHz": 1.73, "highest_NQR_line_MHz": 0.872}}}, "structure": {"cell": {"a": 9.238, "b": 10.625, "c": 9.344}, "sites": [["K", "4c", 0.1347, 0.25, 0.0825], ["K", "8d", 0.0563, 0.5441, 0.2885], ["Ta", "4c", 0.2135, 0.25, 0.5139], ["S", "4c", 0.1917, 0.25, 0.7557], ["S", "4c", 0.4882, 0.25, 0.085], ["S", "8d", 0.1665, 0.5732, 0.9475]], "relaxed_in": "r²SCAN+rVV10", "starting_structure": "a measured one from the Crystallography Open Database"}, "ground_state": {"method": "r²SCAN+rVV10", "program": "dft", "energy_above_hull_meV_per_atom": 0, "magnetic_order": "none"}, "notes_on_the_results": {"notes": ["Where the asymmetry is near 1, Vzz's sign and axis say little."]}, "run_times": {"this_property": ["r²SCAN+rVV10 single point with electric field gradients (32 atoms, 54 k-points): 22 s on 16 vCPUs (AMD EPYC)."]}}